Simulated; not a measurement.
{"formula": "ZnSnAs2", "space_group": "I-42d", "property": "band gap", "method": {"name": "HSE06, without phonons or spin–orbit coupling, but for the values that name the coupling", "program": "dft"}, "notes": ["The change that spin–orbit coupling makes to the gap is from HSE06 made self-consistent with it.", "In our tests on 16 gaps under 4 eV, HSE06 with the coupling was 0.2 eV narrower than measured on average, and it can be 1 eV narrower in an ionic crystal.", "The remaining notes are on the crystal's structure and ground state.", "The ground state's two gaps alone don't show whether spin–orbit coupling has inverted the bands."], "values": {"band_gap_eV": 0.76, "gap_type": "direct", "valence_top_at": "Γ", "conduction_bottom_at": "Γ", "least_direct_gap_eV": 0.76, "band_gap_with_spin_orbit_eV": 0.64, "least_direct_gap_with_spin_orbit_eV": 0.64}, "measured": ["The measured band gap is 0.75 eV, at an unstated temperature, taken here to be of the form with space group I-42d (quoted by Ghosh et al., arXiv:2401.16805, 2024).", "A measured gap includes the effects of vibrations and of spin–orbit coupling, which usually narrow it, and an optical one is lower again by the exciton's binding. Where the gap is indirect, a value that isn't said to be direct or indirect may be the lowest direct gap.", "Measured: band gap 0.73 eV.", "Measured: band gap 0.67 eV.", "Measured: band gap 0.7 eV (polycrystal, thermal gap from Arrhenius slope of high-temperature conductivity)."], "structure": {"cell": {"a": 5.84, "c": 11.715}, "sites": [["Zn", "4a", 0, 0, 0], ["Sn", "4b", 0, 0, 0.5], ["As", "8d", 0.2262, 0.25, 0.125]], "relaxed_in": "r²SCAN+rVV10", "starting_structure": "a measured one from the Crystallography Open Database"}, "ground_state": {"method": "r²SCAN+rVV10", "program": "dft", "energy_above_hull_meV_per_atom": 0, "band_gap_eV": 0.37, "band_gap_with_spin_orbit_eV": 0.27, "magnetic_order": "none"}, "notes_on_the_results": {"on_the_method": {"known_error": "In our tests on 27 semiconductors to which it gave under 1 eV, HSE06 missed the measured gap by 0.2 eV on average."}}, "run_times": {"this_property": ["HSE06 single point with band energies (8 atoms, 75 k-points, bands at 2 k-points): 48 s on 16 vCPUs (Intel Xeon).", "HSE06+SOC single point (8 atoms, 75 k-points): 8.3 min on 16 vCPUs (Intel Xeon).", "HSE06+SOC single point with band energies (8 atoms, 75 k-points, bands at 3 k-points): 5.2 min on 32 vCPUs (AMD EPYC).", "Together these used 5.2 vCPU-hours."]}}